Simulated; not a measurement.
{"formula": "La2Zr2O7", "space_group": "Fd-3m", "property": "vacancy", "of": {"defect": "O vacancy", "site": ["O", "48f", 0.4184, 0.125, 0.125], "charge": 0}, "method": {"name": "r²SCAN supercell, relaxed in a fixed cell", "program": "dft", "known_error": "In 25 pure metals the vacancy's energy was 0.3 eV from the measured one on average and up to 1.1 eV off, and O's in twelve oxides 0.8 eV and up to 1.9; no alloy or metallic compound was checked, and of magnetic compounds only two oxides, whose O vacancies were 0.3 and 0.9 eV too high."}, "notes": ["It is in a supercell of 88 atoms that repeats every 10.8 Å.", "In the compound the chemical potential of O is at most its element's, and wherever it is lower, the vacancy costs less by as much.", "Only the neutral defect was calculated, though in a crystal with a gap a charged one may cost less.", "An element's sites are numbered in the order in which the structure lists them.", "The remaining notes are on the crystal's structure and ground state.", "The gap in r²SCAN is typically 20 to 30% too narrow, by our tests."], "caution": "The crystal's structure or ground state is in some doubt; see the notes after the results.", "structure": {"origin_choice": 2, "cell": {"a": 10.814}, "sites": [["La", "16c", 0, 0, 0], ["Zr", "16d", 0.5, 0.5, 0.5], ["O", "8a", 0.125, 0.125, 0.125], ["O", "48f", 0.4184, 0.125, 0.125]], "relaxed_in": "r²SCAN", "starting_structure": "a measured one from the Crystallography Open Database"}, "values": {"formation_energy_with_its_atom_put_in_its_element_eV": 6.6, "the_same_with_no_atom_moved_eV": 6.93, "element_as": "O₂ molecules", "change_of_net_moment_muB": 0.0}, "ground_state": {"method": "r²SCAN", "program": "dft", "energy_above_hull_meV_per_atom": 0, "magnetic_order": "none"}, "notes_on_the_results": {"notes": ["Of the sites that DFT relaxed, the cheapest is O2.", "Relaxing moves the nearest atoms: 2 Zr by 0.06 Å outwards on average.", "The crystal's gap in r²SCAN is 4.56 eV, and the vacancy leaves 2.0 electrons in it, about 3.0 eV above the valence band. Its empty levels lie down to about 0.3 eV under the conduction band.", "A learned potential (PET-OMat) gave DFT its first guess, and found no other low minimum by pushing the atoms around this vacancy. A further site was relaxed only with that potential, which puts O1 higher, though it can misrank them.", "The remaining notes are on the crystal's structure and ground state.", "Learned potentials relaxed some other structures of this formula and put them higher, and DFT didn't calculate them, so one may still be lower."]}, "run_times": {"this_property": ["The learned potential PET-OMat, relaxations of a supercell with a vacancy (87 atoms, 2 defect positions): 46 s on 16 vCPUs (Intel Xeon).", "r²SCAN relaxation in a fixed cell, 2 runs (4 k-points): 69 s (88 atoms, 6 steps) and 5.2 min (87 atoms, 10 steps) on 16 vCPUs (AMD EPYC).", "r²SCAN single point, 3 runs (87 atoms): from 71 s (3×3×3 k-mesh) to 2.6 min (4 k-points, spin-polarised) on 16 vCPUs (AMD EPYC), summing to 5.4 min.", "r²SCAN single point, 3 runs: from 6 s (22 atoms, 16 k-points) to 69 s (87 atoms, 4 k-points) on 4 vCPUs (AMD EPYC), summing to 84 s.", "Together these used 3.4 vCPU-hours.", "Its runs, timed or not, include those on the perfect crystal, but not any shared ones behind its element's energy."]}}